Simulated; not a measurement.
{"formula": "KNa2GaO3", "space_group": "Pnma", "property": "phonon spectrum", "method": {"name": "harmonic phonons by finite displacements in r²SCAN", "program": "The DFT code for the forces and phonopy 4.13 for the interpolation, with our own scripts for the force constants and sums", "known_error": "In our tests of r²SCAN on insulators without moments, the highest optical frequency at Γ, without any longitudinal shift, was typically 1.3% from the measured one (91 crystals) and the entropy at 298 K 1.2% (62), with nine in ten within about 6 and 4%, but one soft polar mode was 30% too low."}, "notes": ["The force constants are from frozen waves at 8 distinct wavevectors, on a superlattice that is at least 12 Å across.", "The LO–TO splitting is from Born charges and ε∞ found by perturbation theory with r²SCAN.", "The optical frequencies at Γ are without the shift of the longitudinal modes.", "The sums over the modes are given whether or not the crystal survives to each temperature, and leave out anharmonicity and thermal expansion.", "An instability between the calculated wavevectors could be missed, as could a weak one to a uniform strain.", "The Debye temperature is that of a Debye spectrum with the same mean frequency, and can lie far from the usual one, which rests on the sound waves.", "The dispersion's lines are in the reciprocal axes of the conventional cell, and run from Γ up to the wave that doubles the primitive cell. A point with * is interpolated, which is least sure for the lowest branches, and can make a real mode imaginary. At ζ = 0 the longitudinal modes have their shift for that direction.", "Wavevectors q are in the reciprocal axes of the conventional cell.", "The remaining notes are on the crystal's structure and ground state.", "The gap in r²SCAN is typically 20 to 30% too narrow, by our tests."], "structure": {"cell": {"a": 6.486, "b": 6.131, "c": 10.15}, "sites": [["K", "4c", 0.1592, 0.25, 0.4653], ["Na", "8d", 0.0108, 0.0095, 0.769], ["Ga", "4c", 0.169, 0.25, 0.0103], ["O", "4a", 0, 0, 0], ["O", "4c", 0.2799, 0.25, 0.1753], ["O", "4c", 0.3289, 0.25, 0.8623]], "relaxed_in": "r²SCAN", "starting_structure": "a calculated one from the Materials Project"}, "values": {"has_imaginary_modes": false, "highest_frequency_cm-1": 762, "optical_frequencies_at_gamma_cm-1": [47, 53, 60, 76, 78, 81, 85, 97, 105, 112, 115, 116, 121, 121, 122, 126, 132, 137, 143, 144, 145, 165, 166, 171, 171, 172, 182, 182, 184, 189, 194, 199, 202, 206, 212, 212, 219, 219, 225, 232, 240, 242, 245, 246, 250, 255, 256, 262, 266, 274, 276, 281, 281, 287, 292, 302, 306, 308, 310, 314, 319, 329, 338, 338, 341, 355, 356, 372, 388, 602, 604, 640, 640, 643, 644, 644, 654, 684, 686, 750, 750], "highest_longitudinal_frequency_at_gamma_cm-1": 762, "frequencies_at_zone_boundary_cm-1": {"q = (0, 0, 1/2)": [42, 42, 52, 52, 66, 66, 75, 75, 82, 82, 92, 92, 112, 112, 116, 116, 120, 120, 131, 131, 138, 138, 156, 156, 161, 161, 165, 165, 176, 176, 188, 188, 191, 191, 197, 197, 210, 210, 216, 216, 224, 224, 225, 225, 243, 243, 261, 261, 264, 264, 267, 267, 282, 282, 285, 285, 289, 289, 297, 297, 305, 305, 316, 316, 331, 331, 336, 336, 366, 366, 398, 398, 602, 602, 640, 640, 645, 645, 663, 663, 706, 706, 750, 750], "q = (1/2, 0, 1/2)": [47, 47, 66, 66, 85, 85, 89, 89, 96, 96, 102, 102, 121, 121, 126, 126, 130, 130, 138, 138, 140, 140, 148, 148, 150, 150, 152, 152, 175, 175, 177, 177, 201, 201, 201, 201, 207, 207, 211, 211, 220, 220, 240, 240, 243, 243, 256, 256, 264, 264, 266, 266, 279, 279, 282, 282, 283, 283, 295, 295, 312, 312, 314, 314, 341, 341, 345, 345, 350, 350, 396, 396, 619, 619, 640, 640, 650, 650, 653, 653, 682, 682, 756, 756], "q = (1/2, 0, 0)": [55, 55, 61, 61, 81, 81, 91, 91, 95, 95, 105, 105, 113, 113, 129, 129, 134, 134, 139, 139, 143, 143, 145, 145, 148, 148, 162, 162, 171, 171, 180, 180, 185, 185, 191, 191, 205, 205, 222, 222, 228, 228, 246, 246, 253, 253, 253, 253, 262, 262, 264, 264, 266, 266, 276, 276, 289, 289, 298, 298, 309, 309, 309, 309, 344, 344, 351, 351, 367, 367, 383, 383, 625, 625, 640, 640, 642, 642, 665, 665, 672, 672, 756, 756], "q = (0, 1/2, 1/2)": [58, 58, 69, 69, 91, 91, 92, 92, 101, 101, 107, 107, 114, 114, 115, 115, 131, 131, 134, 134, 147, 147, 150, 150, 169, 169, 171, 171, 178, 178, 180, 180, 189, 189, 195, 195, 215, 215, 219, 219, 224, 224, 225, 225, 247, 247, 248, 248, 254, 254, 260, 260, 276, 276, 277, 277, 287, 287, 287, 287, 301, 301, 314, 314, 344, 344, 345, 345, 388, 388, 396, 396, 613, 613, 613, 613, 655, 655, 657, 657, 733, 733, 734, 734], "q = (0, 1/2, 0)": [59, 59, 73, 73, 89, 89, 99, 99, 99, 99, 106, 106, 118, 118, 120, 120, 126, 126, 130, 130, 152, 152, 152, 152, 161, 161, 162, 162, 172, 172, 183, 183, 191, 191, 191, 191, 216, 216, 219, 219, 238, 238, 239, 239, 241, 241, 247, 247, 255, 255, 260, 260, 266, 266, 273, 273, 282, 282, 295, 295, 299, 299, 312, 312, 347, 347, 352, 352, 382, 382, 399, 399, 611, 611, 622, 622, 643, 643, 662, 662, 731, 731, 736, 736], "q = (1/2, 1/2, 0)": [68, 68, 68, 68, 93, 93, 93, 93, 106, 106, 106, 106, 119, 119, 119, 119, 143, 143, 143, 143, 157, 157, 157, 157, 169, 169, 169, 169, 189, 189, 189, 189, 194, 194, 194, 194, 212, 212, 212, 212, 225, 225, 225, 225, 240, 240, 240, 240, 260, 260, 260, 260, 271, 271, 271, 271, 279, 279, 279, 279, 298, 298, 298, 298, 365, 365, 365, 365, 377, 377, 377, 377, 617, 617, 617, 617, 652, 652, 652, 652, 730, 730, 730, 730], "q = (1/2, 1/2, 1/2)": [69, 69, 69, 69, 93, 93, 93, 93, 112, 112, 112, 112, 115, 115, 115, 115, 142, 142, 142, 142, 155, 155, 155, 155, 168, 168, 168, 168, 188, 188, 188, 188, 199, 199, 199, 199, 221, 221, 221, 221, 232, 232, 232, 232, 236, 236, 236, 236, 248, 248, 248, 248, 260, 260, 260, 260, 289, 289, 289, 289, 300, 300, 300, 300, 358, 358, 358, 358, 382, 382, 382, 382, 615, 615, 615, 615, 653, 653, 653, 653, 730, 730, 730, 730]}, "dispersion_cm-1": {"(ζ, 0, 0)": {"ζ = 0": [0, 0, 0, 47, 53, 60, 76, 78, 81, 89, 97, 105, 112, 115, 116, 121, 121, 122, 126, 133, 137, 143, 145, 149, 165, 166, 171, 171, 172, 182, 182, 184, 189, 199, 202, 206, 212, 212, 215, 219, 219, 225, 232, 240, 245, 246, 250, 255, 256, 262, 264, 266, 276, 276, 281, 281, 287, 292, 302, 306, 308, 314, 319, 329, 337, 338, 341, 355, 356, 372, 372, 392, 601, 639, 640, 643, 644, 644, 654, 658, 684, 688, 750, 762], "ζ = 1/4*": [38, 44, 52, 58, 68, 76, 78, 88, 95, 97, 99, 103, 106, 110, 113, 115, 116, 122, 131, 134, 139, 144, 150, 159, 162, 165, 168, 170, 172, 172, 181, 181, 182, 189, 203, 208, 208, 209, 212, 224, 226, 227, 228, 238, 248, 251, 253, 258, 259, 260, 260, 267, 271, 273, 284, 285, 288, 291, 296, 301, 304, 309, 310, 318, 339, 342, 352, 356, 365, 368, 372, 390, 609, 640, 640, 641, 642, 644, 652, 665, 679, 681, 753, 760], "ζ = 1/2": [55, 55, 61, 61, 81, 81, 91, 91, 95, 95, 105, 105, 113, 113, 129, 129, 134, 134, 139, 139, 143, 143, 145, 145, 148, 148, 162, 162, 171, 171, 180, 180, 185, 185, 191, 191, 205, 205, 222, 222, 228, 228, 246, 246, 253, 253, 253, 253, 262, 262, 264, 264, 266, 266, 276, 276, 289, 289, 298, 298, 309, 309, 309, 309, 344, 344, 351, 351, 367, 367, 383, 383, 625, 625, 640, 640, 642, 642, 665, 665, 672, 672, 756, 756]}, "(0, ζ, 0)": {"ζ = 0": [0, 0, 0, 47, 60, 76, 78, 81, 85, 90, 102, 105, 112, 115, 116, 121, 121, 122, 126, 132, 137, 143, 144, 151, 165, 166, 171, 171, 172, 182, 184, 185, 189, 194, 199, 202, 206, 212, 212, 219, 219, 225, 232, 240, 242, 245, 246, 250, 255, 256, 262, 266, 274, 278, 281, 281, 287, 292, 306, 308, 310, 314, 319, 329, 337, 338, 341, 353, 356, 372, 388, 407, 601, 604, 640, 643, 644, 644, 654, 684, 686, 706, 750, 750], "ζ = 1/4*": [44, 45, 58, 69, 72, 79, 84, 94, 94, 100, 103, 109, 112, 113, 117, 121, 121, 132, 134, 135, 135, 140, 143, 156, 158, 158, 164, 165, 178, 181, 181, 184, 190, 196, 199, 202, 205, 207, 215, 219, 226, 227, 228, 234, 240, 247, 248, 250, 258, 262, 265, 269, 274, 278, 278, 285, 288, 289, 292, 297, 298, 303, 311, 315, 338, 342, 353, 356, 368, 382, 390, 406, 603, 608, 626, 641, 643, 644, 649, 678, 704, 718, 746, 747], "ζ = 1/2": [59, 59, 73, 73, 89, 89, 99, 99, 99, 99, 106, 106, 118, 118, 120, 120, 126, 126, 130, 130, 152, 152, 152, 152, 161, 161, 162, 162, 172, 172, 183, 183, 191, 191, 191, 191, 216, 216, 219, 219, 238, 238, 239, 239, 241, 241, 247, 247, 255, 255, 260, 260, 266, 266, 273, 273, 282, 282, 295, 295, 299, 299, 312, 312, 347, 347, 352, 352, 382, 382, 399, 399, 611, 611, 622, 622, 643, 643, 662, 662, 731, 731, 736, 736]}, "(0, 0, ζ)": {"ζ = 0": [0, 0, 0, 47, 53, 60, 76, 78, 84, 85, 97, 112, 115, 116, 121, 121, 122, 126, 128, 132, 137, 143, 144, 145, 165, 166, 171, 171, 173, 182, 184, 185, 189, 194, 199, 202, 206, 212, 212, 219, 223, 225, 232, 240, 242, 245, 246, 250, 255, 256, 262, 266, 274, 276, 281, 282, 287, 302, 304, 306, 308, 310, 314, 319, 329, 337, 338, 341, 355, 372, 388, 404, 602, 604, 639, 640, 644, 644, 654, 684, 686, 713, 750, 750], "ζ = 1/4*": [26, 28, 42, 46, 55, 63, 77, 78, 78, 88, 95, 99, 112, 115, 120, 121, 121, 127, 128, 135, 137, 142, 143, 150, 164, 164, 166, 166, 179, 180, 181, 186, 193, 194, 198, 199, 208, 209, 215, 217, 219, 227, 227, 234, 236, 252, 254, 257, 257, 259, 264, 273, 274, 280, 281, 282, 286, 296, 300, 303, 307, 309, 316, 317, 331, 334, 337, 338, 360, 370, 392, 403, 602, 603, 640, 640, 645, 645, 656, 673, 696, 711, 750, 750], "ζ = 1/2": [42, 42, 52, 52, 66, 66, 75, 75, 82, 82, 92, 92, 112, 112, 116, 116, 120, 120, 131, 131, 138, 138, 156, 156, 161, 161, 165, 165, 176, 176, 188, 188, 191, 191, 197, 197, 210, 210, 216, 216, 224, 224, 225, 225, 243, 243, 261, 261, 264, 264, 267, 267, 282, 282, 285, 285, 289, 289, 297, 297, 305, 305, 316, 316, 331, 331, 336, 336, 366, 366, 398, 398, 602, 602, 640, 640, 645, 645, 663, 663, 706, 706, 750, 750]}}, "density_of_states": {"bin_width_cm-1": 40, "percent_of_modes": [0, 6, 12, 12, 12, 12, 13, 10, 5, 5, 0, 0, 0, 0, 0, 5, 5, 2, 3]}, "mean_frequency_cm-1": 273, "mean_frequency_by_element_cm-1": {"K": 134, "Na": 203, "Ga": 252, "O": 373}, "debye_temperature_of_the_mean_frequency_K": 524, "widest_gap_cm-1": 194, "branch_groups": [{"branches": 72, "range_cm-1": [0, 407], "kinetic_energy_percent": {"O": 35, "Na": 33, "K": 17, "Ga": 15}}, {"branches": 12, "range_cm-1": [601, 762], "kinetic_energy_percent": {"O": 89, "Ga": 11}}], "zero_point_energy_meV_per_atom": 50.8, "vibrational_free_energy_meV_per_atom": {"50 K": 51, "100 K": 48, "200 K": 35, "298 K": 13, "600 K": -93, "1000 K": -292}, "vibrational_entropy_J_per_K_mol_atoms": {"50 K": 1.9, "100 K": 7.2, "200 K": 17.5, "298 K": 25.4, "600 K": 41.2, "1000 K": 53.6}, "isochoric_heat_capacity_J_per_K_mol_atoms": {"50 K": 4.4, "100 K": 11.2, "200 K": 18.2, "298 K": 21.1, "600 K": 23.8, "1000 K": 24.5}, "isochoric_specific_heat_at_298_K_J_per_g_K": 0.727, "mean_on_site_force_constant_N_per_m": {"K": 50, "Na": 64, "Ga": 371, "O": 172}, "rms_displacement_along_one_axis_at_298_K_Å": {"K": 0.137, "Na": 0.12, "Ga": 0.075, "O": 0.109}, "rms_displacement_along_one_axis_at_0_K_Å": {"K": 0.063, "Na": 0.066, "Ga": 0.038, "O": 0.064}, "rms_displacement_by_axis_at_298_K_Å": {"K": {"a": 0.092, "b": 0.141, "c": 0.166}, "Na": {"a": 0.143, "b": 0.115, "c": 0.099}, "Ga": {"a": 0.073, "b": 0.072, "c": 0.08}, "O": {"a": 0.112, "b": 0.109, "c": 0.106}}}, "ground_state": {"method": "r²SCAN", "program": "dft", "energy_above_hull_meV_per_atom": 0, "magnetic_order": "none"}, "notes_on_the_results": {"notes": ["The zone's boundary is listed only where a wave doubles the cell. The softest mode there has 51% of its kinetic energy on K, 21% on Ga, 16% on O and 12% on Na, and moves the atoms mostly along b. K moves furthest."]}, "run_times": {"this_property": ["r²SCAN single point (28 atoms, 64 k-points): 37 s on 4 vCPUs (AMD EPYC).", "r²SCAN single point, 112 runs: from 11 s (28 atoms, 64 k-points) to 43 s (56 atoms, 32 k-points) on 16 vCPUs (AMD EPYC), summing to 52 min.", "r²SCAN DFPT permittivity and Born charges with their ground state (28 atoms, 24 k-points, further k-points of its own for the field's response): 32 s on 16 vCPUs (AMD EPYC).", "phonopy, phonon spectrum and thermal properties from given force constants (28 atoms): 6 s on 4 vCPUs (AMD EPYC).", "phonopy, phonon density of states from given force constants (28 atoms): 3 s on 4 vCPUs (AMD EPYC).", "phonopy, phonon dispersion from given force constants (28 atoms): 2 s on 4 vCPUs (AMD EPYC).", "Together these used 14 vCPU-hours."]}}